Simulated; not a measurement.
{"formula": "Cu6TaNbS8", "space_group": "P-4m2", "property": "Pockels effect", "method": {"name": "r²SCAN perturbation theory for χ⁽²⁾, the Raman tensors, the Born charges and the vibrations at Γ, in a clamped cell at 0 K and at low optical frequency", "program": "The DFT code, with our own scripts for combining those by Veithen, Gonze and Ghosez's formula", "known_error": "In our tests on ten bulk crystals with gaps over 1.5 eV in r²SCAN, a main entry was typically 16% from the measured one and 0.6 to 1.3 times it, but three or four times off against films of AlN and GaN, and other entries were rougher."}, "notes": ["r is in Voigt's notation, with x, y and z along a, b and c. Symmetry gives the entries that aren't listed, and all change sign in the inverted crystal.", "Each largest value is over all polarisations of the light and directions of the field. The field's sense, which isn't given, is the one that makes r positive, and its parts' signs follow that.", "A field E changes the refractive index n by −n³rE/2.", "Copper's filled 3d levels lie too high in r²SCAN, which often makes the gap far too narrow, so the electrons' response may be several times too large.", "A direction in square brackets is a lattice vector's.", "The values leave out spin–orbit coupling.", "The remaining notes are on the crystal's structure and ground state.", "r²SCAN puts Cu's and Ag's filled d levels too high, so such a compound's gap is typically 0.6 to 1.1 eV too narrow, and can close."], "values": {"largest_r_pm_per_V": 0.8, "largest_n3r_pm_per_V": 11.7, "largest_n3r_over_the_permittivity_along_the_field_pm_per_V": 1.87, "of_the_largest_r": {"light_polarised": "along [101]", "field": "along [101]", "electrons_part_pm_per_V": 0.92, "ions_part_pm_per_V": -0.12, "clamped_permittivity_along_the_field": 6.26, "vibrations_that_give_most": [{"frequency_cm-1": 119, "part_pm_per_V": -0.02, "kinetic_energy": "68% on Cu and 26% on Ta"}, {"frequency_cm-1": 415, "part_pm_per_V": -0.02, "kinetic_energy": "81% on S and 17% on Ta"}, {"frequency_cm-1": 192, "part_pm_per_V": -0.02, "kinetic_energy": "59% on Cu, 20% on Nb and 18% on S"}]}, "r_pm_per_V": {"r51": 0.7, "r13": 0.69}, "electrons_parts_pm_per_V": {"r51": 0.8, "r13": 0.8}, "ions_parts_pm_per_V": {"r51": -0.1, "r13": -0.11}, "refractive_indices_for_light_polarised": {"across c": 2.442, "along c": 2.443}}, "structure": {"cell": {"a": 7.763, "c": 5.489}, "sites": [["Cu", "1a", 0, 0, 0], ["Cu", "1b", 0.5, 0.5, 0], ["Cu", "4i", 0.2495, 0.2495, 0.5], ["Ta", "1c", 0.5, 0.5, 0.5], ["Nb", "1d", 0, 0, 0.5], ["S", "4j", 0.243, 0, 0.2569], ["S", "4k", 0.2574, 0.5, 0.2575]], "relaxed_in": "r²SCAN", "starting_structure": "a calculated one from the Materials Project"}, "ground_state": {"method": "r²SCAN", "program": "dft", "energy_above_hull_meV_per_atom": 0, "magnetic_order": "none"}, "notes_on_the_results": {"notes": ["The electrons' response keeps r²SCAN's own gap, which is about 2.0 eV on its k-mesh, though a mesh can miss the band edges. The cell is clamped, as above its acoustic resonances, so the part that a piezoelectric strain adds is left out.", "The product n³r is largest for about the same light and field as r.", "The ratio of n³r to the clamped permittivity along the field is largest for about the same light and field as r."]}, "run_times": {"this_property": ["r²SCAN DFPT Raman tensors and χ⁽²⁾ with their ground state (16 atoms, 45 k-points, 150-point k-mesh for the density and further k-points of its own for the field's response): 2.6 min on 16 vCPUs (Intel Xeon).", "r²SCAN DFPT Γ-point phonons, permittivity and Born charges with their ground state (16 atoms, 48 k-points, further k-points of its own for the field's response): 59 s on 16 vCPUs (AMD EPYC).", "Together these used 58 vCPU-minutes."]}}